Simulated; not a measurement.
{"formula": "CaYZnAl", "space_group": "F-43m", "property": "Bader charges", "method": {"name": "r²SCAN, with Bader's analysis of the density", "program": "our DFT code", "known_error": "In our tests on over 100 crystals, our DFT code's and VASP's mean charges of an element differed by 0.01 e in the median, and by about 0.3 e at most, in perchlorates, where our DFT code's match a calculation with all the electrons."}, "notes": ["A Bader charge is not an oxidation state: in a salt it's usually smaller, and in an alloy it also counts how the atoms share the space.", "Our own script averages the atoms' charges, and gives any maximum of the density on a bond between two like atoms of a non-metal or metalloid to those atoms.", "Electrons between the atoms, as in an electride, count as an atom's unless the density has a maximum there."], "structure": {"cell": {"a": 7.268}, "sites": [["Ca", "4a", 0, 0, 0], ["Y", "4b", 0.5, 0.5, 0.5], ["Zn", "4c", 0.25, 0.25, 0.25], ["Al", "4d", 0.75, 0.75, 0.75]], "relaxed_in": "r²SCAN", "starting_structure": "a calculated one from the Alexandria database"}, "values": {"mean_charges_e": {"Ca": 1.29, "Y": 1.41, "Zn": -1.1, "Al": -1.6}, "mean_basin_volumes_Å3": {"Ca": 14.3, "Y": 18.9, "Zn": 28.2, "Al": 34.6}}, "ground_state": {"method": "r²SCAN", "program": "our DFT code", "energy_above_hull_meV_per_atom": 71, "magnetic_order": "none"}, "run_times": {"this_property": ["Our DFT code, r²SCAN single point with Bader charges (4 atoms, 13×13×13 k-mesh): 11 s on 4 vCPUs (Intel Xeon)."]}}